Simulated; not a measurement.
{"formula": "Ba3Sc2NbO9", "space_group": "P-3m1", "property": "electric field gradients and quadrupole couplings", "method": {"name": "r²SCAN", "program": "dft", "known_error": "In our tests on 74 crystals, none a known magnet or with a U, 83 quadrupole couplings lay typically 10% from the measured ones, but small ones can be far off, and in four salts with nearly degenerate d orbitals Fe's Mössbauer splittings were mostly 1.6 to 3 times too large."}, "notes": ["The gradients are for atoms at rest. Vzz is the tensor's principal value of largest size. A coupling is the size of eQVzz/h, for the isotope's tabulated quadrupole moment Q (Stone, IAEA, INDC(NDS)-0833, 2021). A site's number counts its element's sites in the structure's order.", "The gradients are those of the magnetic state, whose order, uneven filling of the orbitals or slight distortion can give a site a gradient or an asymmetry that the structure's symmetry forbids. Where it makes a site's atoms differ, the largest is given. An NQR line leaves out the hyperfine field of that order, which would split it.", "The remaining notes are on the crystal's structure and ground state.", "r²SCAN can give a metal moments that are too large, or that the real one lacks, and can choose the wrong order."], "caution": "Some of these results are doubtful; see the notes after them.", "structure": {"cell": {"a": 5.844, "c": 7.2}, "sites": [["Ba", "1a", 0, 0, 0], ["Ba", "2d", "1/3", "2/3", 0.33], ["Sc", "2d", "1/3", "2/3", 0.8316], ["Nb", "1b", 0, 0, 0.5], ["O", "3e", 0.5, 0, 0], ["O", "6i", 0.1614, 0.8386, 0.6594]], "relaxed_in": "r²SCAN", "starting_structure": "a calculated one from the Alexandria database"}, "values": {"sites": {"Ba1": {"Vzz_1e21_V_per_m2": 1.21, "asymmetry": 0.0, "isotope": "137Ba", "quadrupole_coupling_size_MHz": 6.93, "highest_NQR_line_MHz": 3.46}, "Ba2": {"Vzz_1e21_V_per_m2": -0.37, "asymmetry": 0.0, "isotope": "137Ba", "quadrupole_coupling_size_MHz": 2.1, "highest_NQR_line_MHz": 1.05}, "Sc": {"Vzz_1e21_V_per_m2": -0.25, "asymmetry": 0.0, "isotope": "45Sc", "quadrupole_coupling_size_MHz": 1.33, "highest_NQR_line_MHz": 0.286}, "Nb": {"Vzz_1e21_V_per_m2": 0.16, "asymmetry": 0.0, "Vzz_axis": "along c", "isotope": "93Nb", "quadrupole_coupling_size_MHz": 1.2, "highest_NQR_line_MHz": 0.201}, "O1": {"Vzz_1e21_V_per_m2": -3.77, "asymmetry": 0.27, "isotope": "17O", "quadrupole_coupling_size_MHz": 2.34, "highest_NQR_line_MHz": 0.691}, "O2": {"Vzz_1e21_V_per_m2": -0.64, "asymmetry": 0.1, "isotope": "17O", "quadrupole_coupling_size_MHz": 0.395, "highest_NQR_line_MHz": 0.118}}}, "ground_state": {"method": "r²SCAN", "program": "dft", "energy_above_hull_meV_per_atom": 32, "magnetic_order": "ferromagnetic", "kind_of_order_is_decided_in_this_method": false}, "notes_on_the_results": {"notes": ["By Löwdin's projections, Nb's d orbitals hold 3.06 electrons, and dxy + dx²−y² − (dxz + dyz)/2 − dz² is 0.00, with z along the axis of Vzz. These counts move charge from anions to cations, so they compare only between sites with like neighbours, and to about 0.03 electron. A positive imbalance makes Vzz more positive, but uneven p orbitals, which aren't counted, often outweigh it.", "At Ba1, Ba2, Sc, O1 and O2, a coarser mesh of k-points may change the gradient by up to a quarter, or by 0.04 × 10²¹ V/m² where it is small.", "The remaining notes are on the crystal's structure and ground state.", "The magnetic order is undecided, since the lowest states are too close to rank with confidence.", "The ground state's Fermi level lies about 0.2 eV below a gap of about 3.3 eV, with 1 hole between them for every 15 atoms. The crystal's carriers and moments are those of holes in its anions' p bands. A functional without exact exchange spreads such holes too far, and so can a hybrid on the same symmetric structure. A real crystal would probably trap them, on single anions or in bonds between two, and not be a magnetic metal."]}, "run_times": {"this_property": ["r²SCAN single point with electric field gradients, 2 runs (15 atoms, spin-polarised): 25 s (525 k-points) and 41 s (972 k-points) on 16 vCPUs (AMD EPYC).", "r²SCAN single point (15 atoms, 486 k-points, spin-polarised): 25 s on 16 vCPUs (AMD EPYC).", "Together these used 24 vCPU-minutes."]}}